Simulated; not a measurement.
{"film": "amorphous In–Ga–Zn oxide (In:Ga:Zn = 2:1:3)", "defect": "an oxygen vacancy", "method": "Plane-wave PAW DFT in VASP 6.6.1, with the potentials In_d, Ga_d_GW, Zn, O and H, at 450 eV, in a periodic amorphous cell of about 72 metal atoms, made self-consistent at the one k-point (¼, ¼, ¼). Each run begins with a rough one in PBEsol, which in a charged cell gives a BRMIX warning, as it starts from neutral atoms. Every run is a single point at a structure that r²SCAN relaxed in our DFT code, in a cell that a learned potential had quenched. A defect's structure is a minimum from a search about one site. It needn't be the lowest there, nor its charge the stable one. The cell has one defect for about 100 O, and a uniform background cancels any charge. Its O are matched to the perfect film's by the least movement, which also names any vacant site, and a distance from the defect is from the nearest of that site and its H. r²SCAN and LAK are meta-GGAs, and HSE06 is a screened hybrid. A shift is a core electron's binding energy, as XPS sees it, less its element's mean in the perfect cell. An initial-state shift has no hole, and is that of the depth of r²SCAN's 1s level, for the metals too. A shift with the hole comes from the cost in total energy of taking an electron from one atom's O 1s, In 3d, Ga 2p or Zn 2p shell and out of the cell, while the valence electrons relax, without spin, and the atoms and the other core electrons are held. That cost less the 1s level's depth is set against its mean over eight O, or two atoms of that metal, drawn at random from the perfect cell, and the difference is added to the initial-state shift. A defect's cell is aligned with the perfect one on the levels of the half of the atoms that lie furthest from the defect. The atoms described are any hydroxyl's O, the nearest metal to any H on metal and, where electrons are trapped, the nearby metal or pair of metals whose spheres gain most s electrons in r²SCAN. Beside an H, those must also match the metals that hold the electrons in our DFT code. If that leaves no O or no metal, the most changed one is added, which is that within 4 Å whose 1s level the defect moves most, up or down. In, Ga and Zn count as bonded to O within 2.65, 2.35 and 2.5 Å, and to H within 2.45, 2.2 and 2.25, and H to O within 1.3.", "film's_making": "The film is modelled by 7 cubic, periodic and stoichiometric cells of 162 atoms, with no surface and no hydrogen of their own. A learned potential cooled each from a melt, at 10 K/ps from 1,900 to 700 K, at no pressure. 3 more of this film's cells were dropped for beginning to crystallise. r²SCAN relaxed the cells to zero pressure, though a cube keeps a shear stress of about 1 GPa, and aged them: it put a vacancy (neutral, and +2) or a proton at each O, or a hydride beside each metal atom, relaxed, undid that and relaxed again, and kept any form that was over 0.04 eV lower with no O–O or metal–metal bond. A wider search can still find lower ones. A sputtered or ALD film isn't made so, and its structure may differ.", "known_errors": "An initial-state shift can have the wrong sign beside a defect: in our first 450 or so defects, r²SCAN's hole added 0.4 to 1.0 eV at a hydroxyl, and took 0.3 to 1.0 eV from a metal with trapped electrons, 0.2 ± 0.1 from a hydride's metal and 0.1 ± 0.2 from an O beside a vacancy. Beside a charged defect that was alone, with no free carriers, the shifts would be roughly 0.2 eV higher for each positive charge and lower for each negative one, which can be 100% of them, and that isn't added. The few drawn atoms leave the zero of the shifts with a hole unsure by about 0.04 eV, or 8% of a shift of 0.5 eV. In five defects' cells, a cutoff of 600 eV or four k-points moved r²SCAN's shifts by at most 0.01 eV, or 2% of their mean size. Between gases, such shifts were within about 5% of those of PySCF with all electrons, though each metal had only two or three gases. No larger cell was tried, and no second code has repeated a film.", "lab_check": "Against hydroxyls' measured O 1s shifts in eight crystalline hydroxides and oxyhydroxides, r²SCAN's were 14% (0.16 eV) off on average, mostly too small, which passes our bar of 25%. LAK's and HSE06's were 12% off. In amorphous InGaZnO₄, ZnGa₂O₄ and ZnAl₂O₄, seven separations of O 1s from a metal's line, less the same in that metal's own oxide, were 92% (0.23 eV) off in r²SCAN, which misses that bar, though the sources themselves scatter by 0.1 to 0.3 eV. The shifts of metal–metal bonds in GaSe and InSe had the right sign and were 33% too small, but are too few for a test. No shift at a vacancy or a hydride was checked.", "series": "XPS shifts: oxygen vacancies in amorphous In–Ga–Zn oxide (In:Ga:Zn = 2:1:3)", "cell": {"name": "cell 7, site 161", "atoms_with_no_defect": "In24 Ga12 Zn36 O90", "side_Å": 12.76, "film's_density_g/cm³": 6.06}, "charge": "+2", "metals_about_the_vacant_site_in_the_perfect_film": "In2Zn2", "atoms_within_4_Å_of_the_defect_or_described_below,_by_their_numbers_in_this_cell,_xyz_in_Å": "the vacant site: 0.00 0.00 0.00; In 11: 0.64 0.40 -2.22; In 9: -0.48 2.47 0.45; O 93: -0.36 1.47 2.21; Zn 56: 0.79 -1.80 1.88; O 150: -2.15 1.56 -0.60; O 121: 1.27 -1.57 -1.93; O 117: 2.24 -0.50 1.74; O 96: 0.22 2.47 -1.65; O 120: -2.44 -0.59 1.67; Zn 63: -3.00 -0.24 -0.20; O 138: 2.58 1.26 -1.03; O 94: -1.24 -0.39 -2.80; Zn 61: 2.57 1.35 1.06; O 100: 0.75 -3.27 0.65; O 75: -2.58 -2.23 -0.58; Ga 24: -2.08 0.95 2.66; O 133: 1.54 3.07 0.89; Zn 44: -1.82 -2.19 -2.39; Zn 57: 2.15 -2.92 -0.81; Zn 60: -1.23 -3.56 0.24", "atoms": [{"line": "O 1s of atom 96", "is": "the most changed O within 4 Å", "neighbours_(and_how_many_O_each_metal_has)": "In at 2.16 Å (6 O), In at 2.17 Å (6 O), In at 2.19 Å (5 O), In at 2.20 Å (5 O)", "from_the_defect_Å": 2.98, "in_the_perfect_film": "In at 2.12 Å (6 O), In at 2.13 Å (6 O), In at 2.21 Å (6 O), In at 2.26 Å (6 O)", "moved_from_there_Å": 0.1, "initial-state_shift_in_r²SCAN_eV": 0.75, "of_which_the_change_from_the_perfect_film_eV": 0.59, "shift_with_the_hole_eV": {"r²SCAN": 0.47, "LAK": 0.49, "HSE06": 0.56}}, {"line": "In 3d of atom 11", "is": "the most changed metal within 4 Å", "neighbours": "O at 2.06, 2.09, 2.12, 2.19 and 2.44 Å; nearest metal Ga at 3.40 Å", "from_the_defect_Å": 2.34, "in_the_perfect_film": "O at 2.09, 2.12, 2.17, 2.23, 2.26 and 2.35 Å; nearest metal In at 3.21 Å", "moved_from_there_Å": 0.24, "initial-state_shift_in_r²SCAN_eV": 0.38, "of_which_the_change_from_the_perfect_film_eV": 0.69, "shift_with_the_hole_eV": {"r²SCAN": 0.29, "LAK": 0.3, "HSE06": 0.38}}], "other_atoms_within_4_Å": {"columns": "the atom (and its neighbours), its distance from the defect in Å, its initial-state shift in r²SCAN, and the change in that from the perfect film, in eV", "rows": ["In 9 (5 O, was 6 O) 2.56 0.13 0.50", "O 93 (In2Ga) 2.68 0.16 0.36", "Zn 56 (3 O, was 4 O) 2.72 0.95 0.63", "O 150 (In3Zn) 2.72 -0.11 0.05", "O 121 (InGaZn) 2.80 0.04 0.37", "O 117 (InGaZn2) 2.88 1.00 0.23", "O 120 (Ga2Zn) 3.01 0.29 0.11", "Zn 63 (4 O, was 5 O) 3.02 0.39 0.37", "O 138 (In2GaZn) 3.05 0.36 0.28", "O 94 (InZn2, was InZn3) 3.09 -0.23 -0.07", "Zn 61 (4 O) 3.09 0.46 0.24", "O 100 (Zn4) 3.42 0.74 0.39", "O 75 (Zn4) 3.45 0.53 0.06", "Ga 24 (4 O) 3.51 -0.13 -0.02", "O 133 (In4Zn, was In3Zn) 3.55 0.22 0.28", "Zn 44 (4 O) 3.72 0.21 -0.02", "Zn 57 (4 O) 3.72 0.08 0.09", "Zn 60 (4 O) 3.77 0.10 0.18"]}, "initial-state_shifts_in_r²SCAN_of_the_cell's_89_O": {"mean_change_from_the_perfect_film_of_the_11_within_4_Å_eV": 0.24, "greatest_eV": {"here": 1.0, "at_the_same_sites_in_the_perfect_film": 0.89}, "number_over_+0.8_eV": {"here": 2, "at_the_same_sites_in_the_perfect_film": 1}}, "rough_addition_to_the_shifts_beside_the_defect_if_it_were_alone,_with_no_background_or_free_carriers,_as_a_point_charge_in_the_film's_calculated_static_permittivity_eV": 0.36, "mean_seconds_for_one_hole_on_16_vCPUs,_with_the_last_two_starting_from_r²SCAN's_orbitals": {"the start in PBEsol": 290, "r²SCAN": 474, "LAK": 621, "HSE06": 2739}, "run_times": ["r²SCAN ground state, with core levels and field gradients, in VASP, 2 runs (161 to 162 atoms): 465 to 601 s each on 16 vCPUs (AMD EPYC, Intel Xeon).", "single points with a core hole in r²SCAN, then LAK, then HSE06, in VASP, 2 runs (161 atoms): 4,003 to 4,248 s each on 16 vCPUs (AMD EPYC).", "LAK ground state, with core levels and field gradients, in VASP (161 atoms): 514 s on 16 vCPUs (AMD EPYC).", "HSE06 ground state, with core levels and field gradients, in VASP (161 atoms): 2,752 s on 16 vCPUs (AMD EPYC)."]}